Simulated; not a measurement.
{"formula": "Y2ZnSi2", "space_group": "P4/mbm", "property": "electric field gradients and quadrupole couplings", "method": {"name": "r²SCAN", "program": "dft", "known_error": "In our tests on 74 crystals, 83 quadrupole couplings of various elements lay typically 10% from the measured ones, and within 25% four times in five, though small ones can be far off."}, "notes": ["The gradients are for atoms at rest. Vzz is the tensor's principal value of largest size. A coupling is the size of eQVzz/h, for the isotope's tabulated quadrupole moment Q (Stone, IAEA, INDC(NDS)-0833, 2021)."], "caution": "Some of these results are doubtful; see the notes after them.", "values": {"sites": {"Y": {"Vzz_1e21_V_per_m2": 4.3, "asymmetry": 0.94}, "Zn": {"Vzz_1e21_V_per_m2": -1.72, "asymmetry": 0.0, "Vzz_axis": "along c", "isotope": "67Zn", "quadrupole_coupling_size_MHz": 5.08, "highest_NQR_line_MHz": 1.52}, "Si": {"Vzz_1e21_V_per_m2": -3.76, "asymmetry": 0.14}}}, "structure": {"cell": {"a": 6.891, "c": 4.277}, "sites": [["Y", "4g", 0.1775, 0.6775, 0], ["Zn", "2b", 0, 0, 0.5], ["Si", "4h", 0.3789, 0.8789, 0.5]], "relaxed_in": "r²SCAN", "starting_structure": "a calculated one from the Alexandria database"}, "ground_state": {"method": "r²SCAN", "program": "dft", "energy_above_hull_meV_per_atom": 69, "magnetic_order": "none"}, "notes_on_the_results": {"notes": ["At Y and Si, a coarser mesh of k-points may change the gradient by up to a quarter, or by 0.04 × 10²¹ V/m² where it is small.", "Where the asymmetry is near 1, Vzz's sign and axis say little."]}, "run_times": {"this_property": ["r²SCAN single point with electric field gradients (10 atoms, 1,944 k-points): 12 s on 16 vCPUs (AMD EPYC).", "r²SCAN single point with electric field gradients (10 atoms, 900 k-points): 24 s on 4 vCPUs (AMD EPYC).", "Together these used 4.8 vCPU-minutes."]}}